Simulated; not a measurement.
{"formula": "UMn2", "space_group": "Fd-3m", "property": "surface energy and work function", "of": {"face": "(1 0 0)", "termination": "half a plane of U, with 2 Mn at 0.91 Å beneath it as cut"}, "method": {"name": "r²SCAN on a slab", "program": "dft", "known_error": "In our r²SCAN tests on four faces of Fe and Ni, work functions were 0.25 to 1.0 eV too low, and Fe's mean surface energy matched measurement; other magnets' are untested."}, "notes": ["The slab was started in the crystal's magnetic order, and no other was tried at the face.", "Its f electrons can settle in other orbitals than the crystal's, which isn't checked directly. In our tests that moved a metal's surface energy by about 0.1 J/m², and made an oxide's far too high.", "The surface stress is rough: in our test on one face of a metal, it went from 0.8 to 1.9 N/m with the mesh and the thickness.", "The moments are sizes, for each element's outermost atoms, however deep those lie. Each is within a sphere whose radius is about 0.4 of its atom's shortest bond, so a change in that bond at the face changes the value by that alone.", "The cut leaves half of one plane on each side, and a face that ends in a whole plane can have very different values.", "The cut breaks 37.4 U–Mn (3.03 Å), 15.0 Mn–Mn (2.58 Å) and 7.5 U–U (3.17 Å) bonds per nm², for the two new faces together.", "The slab is bare and stoichiometric. A learned potential (PET-OMat) chose its cut and starting positions, from which r²SCAN relaxed it. A reconstruction may have been missed, and no other thickness was tried.", "The values leave out spin–orbit coupling.", "The remaining notes are on the crystal's structure and ground state.", "A partly filled 5f shell has several states in r²SCAN, and a calculation can end in one that is up to 0.1 eV per atom above the lowest, with another gap and another ranking of the magnetic orders. In our tests, r²SCAN's volumes for metals with moments on uranium ran from 4% too small to 7% too large.", "DFT can miss strong correlation in the 5f bands of uranium, so the real states at the Fermi level may be quite different.", "r²SCAN can give a metal moments that are too large, or that the real one lacks, and can choose the wrong order.", "r²SCAN's large moments on Mn made several metals' volumes over 5% too large in our tests."], "caution": "The crystal's structure or ground state is in some doubt; see the notes after the results.", "values": {"surface_energy_J_per_m2": 1.79, "work_function_eV": 3.48, "tensile_surface_stress_averaged_over_directions_N_per_m": -0.1, "outer_atoms_move_out_from_slab_middle_A": {"U": -0.18}, "moment_within_spheres_of_topmost_atoms_μB": {"U": 2.72, "Mn": 3.54}, "their_moment_within_spheres_in_the_crystal_μB": {"U": 2.5, "Mn": 3.0}}, "structure": {"origin_choice": 2, "cell": {"a": 7.31}, "sites": [["U", "8a", 0.125, 0.125, 0.125], ["Mn", "16d", 0.5, 0.5, 0.5]], "relaxed_in": "r²SCAN", "starting_structure": "a measured one from the Crystallography Open Database", "slab": {"atoms": 36, "thickness_A": 11.0, "surface_cell": {"a": 7.31, "b": 7.31, "gamma": 90.0}}}, "ground_state": {"method": "r²SCAN", "program": "dft", "energy_above_hull_meV_per_atom": 121, "magnetic_order": "ferrimagnetic"}, "notes_on_the_results": {"notes": ["Another cut of this face gives 1.74 J/m², as the mean of its two sides.", "Another cut of this face gives 1.78 J/m².", "The remaining notes are on the crystal's structure and ground state.", "Its volume ends 8% larger than in the measured structure from which it began, which is beyond the usual error.", "The crystal's relaxation began in space group Imma with 6 atoms in the primitive cell, and ended within 0.03 Å of the higher symmetry of space group Fd-3m.", "The ground state's moments on uranium are the spins alone, without the orbital moments that spin–orbit coupling brings. The real moments on uranium, and their order, may be quite different, and in many such metals they vanish."]}, "run_times": {"this_property": ["The learned potential PET-OMat, first guess at the structure, which DFT may not use (6 atoms): 10 s on 4 vCPUs (AMD EPYC).", "The learned potential PET-OMat, screening and relaxations of candidate slabs, 3 runs (at most 96 atoms): from 67 s (1 face) to 5.7 min (7 faces) on 16 vCPUs (AMD EPYC), summing to 8.5 min.", "r²SCAN relaxation in a fixed cell, 6 runs (spin-polarised, cell with vacuum): from 2.1 min (18 atoms, 49 k-points, 8 steps) to 26 min (36 atoms, 28 k-points, 21 steps) on 16 vCPUs (AMD EPYC), summing to 61 min.", "r²SCAN single point, 9 runs (spin-polarised): from 82 s (12 atoms, 1,152 k-points) to 15 min (36 atoms, 66 k-points, cell with vacuum) on 16 vCPUs (AMD EPYC), summing to 36 min.", "r²SCAN single point, 2 runs (6 atoms, spin-polarised): 2.2 min (2,178 k-points) and 4.2 min (2,288 k-points) on 4 vCPUs (AMD EPYC).", "Together these used 28 vCPU-hours.", "These runs were for 6 cuts of its faces together."]}}